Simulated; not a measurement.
{"formula": "PdPtZn", "space_group": "Pm", "property": "orbital make-up of the electronic states", "method": {"name": "r²SCAN, with Löwdin's projections of the states", "program": "our DFT code", "known_error": "In our tests on 61 crystals, our DFT code and VASP agreed within 0.05 eV on a centre and 1 point on a share nine times in ten, but another choice of orbitals often changes a share by 10 to 60% of itself, and typically moves a centre by 0.1 eV, or by 0.3 for an early metal's d and 0.7 for a metal's p."}, "notes": ["Our DFT code projects the states on free atoms' orbitals, made orthogonal by Löwdin's method, and our own script averages over energy, so counts and shares are approximate.", "A shell's centre is the mean energy of the middle 80% of its filled states, over all its element's atoms, and its marks are the means around their 10% and 90% points. Its count includes its share of the bonds, so a formally empty shell has one too.", "In our tests against measurement (in arXiv:1505.05245 and arXiv:2007.11150), r²SCAN put the d states of Zn and Cd 1.6 to 3.2 eV too high.", "Energies are from the Fermi level, and states are counted down to −12 eV, or −17 for Zn 3d. A shell may have gaps between its marks, so its centre is a mean and needn't be a level. Weight in a distant band can pull a mark far out, and the centre too.", "Densities of states are of both spins, and are converged to about 5%, except beside narrow peaks and in dips. Those at the Fermi level are averaged over about 0.1 eV, so beside a steep edge they take in its tail.", "The rest of the states lies in shells that aren't named, such as most elements' outer s, or in no orbital, as between the atoms. Most metals' empty p shells aren't projected on, so their neighbours' counts and shares take in part of that weight.", "These states are calculated without spin–orbit coupling, which would split Pt 5d."], "structure": {"cell": {"a": 4.604, "b": 2.826, "c": 6.703, "beta": 97.36}, "sites": [["Pd", "1a", 0, 0, 0], ["Pd", "1a", 0.2793, 0, 0.6509], ["Pt", "1a", 0.5608, 0, 0.2964], ["Pt", "1b", 0.7794, 0.5, 0.6487], ["Zn", "1b", 0.0704, 0.5, 0.3274], ["Zn", "1b", 0.4922, 0.5, 0.9698]], "relaxed_in": "r²SCAN", "starting_structure": "a calculated one from the Alexandria database"}, "values": {"filled_shells": {"Pd 4d": {"electrons_per_atom": 9.5, "centre_eV": -2.87, "lower_mark_eV": -5.2, "upper_mark_eV": -1.1}, "Pt 5d": {"electrons_per_atom": 9.2, "centre_eV": -3.09, "lower_mark_eV": -5.6, "upper_mark_eV": -0.9}, "Zn 3d": {"electrons_per_atom": 10.0, "centre_eV": -7.2, "lower_mark_eV": -7.6, "upper_mark_eV": -6.2}}, "states_at_the_fermi_level_per_eV_per_atom": 0.39, "mean_states_per_eV_per_atom_in_ranges_from_the_fermi_level": {"−1.5 to 0 eV": 0.9, "−0.3 to 0 eV": 0.49, "0 to 0.3 eV": 0.36, "0 to 1.5 eV": 0.3}, "shares_at_the_fermi_level_percent": {"Pt 5d": 44, "Pd 4d": 27, "Zn 3d": 1, "the rest": 28}, "states_at_the_fermi_level_per_eV_per_atom_of_its_element": {"Pd 4d": 0.31, "Pt 5d": 0.52, "Zn 3d": 0.007}}, "ground_state": {"method": "r²SCAN", "program": "our DFT code", "energy_above_hull_meV_per_atom": 8, "magnetic_order": "none"}, "notes_on_the_results": {"notes": ["Within 1.5 eV of the Fermi level the density of states, per eV and atom and averaged over about 0.1 eV, is highest (1.62) at the lower end of that range. Within 1.5 eV of the Fermi level it is lowest (0.25) at +0.75 eV."]}, "run_times": {"this_property": ["Our DFT code, r²SCAN single point with density of states (6 atoms, 624 k-points, 3,450-point k-mesh for the density of states): 50 s on 16 vCPUs (AMD EPYC)."]}}